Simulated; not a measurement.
{"material": "Pm-3m CoAl(110) on Im-3m Cr(110)", "family": "joints between two conductors", "design": {"substrate": "Cr", "film": "CoAl", "fit": 1}, "method": "One abrupt interface between two stoichiometric slabs in vacuum, at 0 K, with the film strained to the substrate. Indices are on the axes of each space group's standard setting. Each crystal was relaxed beforehand in r²SCAN+rVV10 in VASP. The learned potential PET-MAD ranked its faces and endings, and with D3 chose the arrangement, and but for magnetic metals and some other magnets set the film's thinning and inner displacements and each slab's far face, which DFT holds as they are. r²SCAN+rVV10 in our DFT code (PAW, 480 eV, dipole correction) relaxed up to 6 Å on each side of the interface, and the same atoms of each slab alone, for up to three pairs of endings. The values are those of the pair with the highest work of separation less the cost of its two cuts, which is the potential's less what the bare slabs gain in DFT. CoAl, which isn't taken to be a magnet, has no spin as a bare slab in those relaxations. Where that lowers it, the joined cell is also started from the lowest slab's spins, in both directions. Each cell's lowest state counts, and those single points give the energies and the levels.", "check_against_measurements": {"summary": "The works were compared with published values for 30 pairs. The 6 pairs of solid elements, whose values rest on estimated surface energies, were 0.27 J/m² off (root mean square), but the 24 of a metal on a carbide, nitride or boride, mostly measured as liquid drops and then raised by 28% (the median by which the solid metals' calculated surface energies exceed their liquids' measured surface tensions), were 1.3 J/m² too high on average, and their differences hardly beat predicting none (1.15 against 1.26 J/m²). The work functions of 41 faces, nearly all of elements, were 0.31 eV off, and 0.11 eV too low on average. Works between other compounds, and the distance, are unchecked. About a fifth of the library was added after this comparison: most of its magnets, ordered alloys and semimetals, every crystal of over 24 atoms, and those with Pr, Nd or a noble gas.", "properties": {"work of separation": {"bar": "missed, with an error in a change of 1.18 J/m², against a bar of 0.45 and 1.44 for predicting no change", "least_change_taken_as_resolved": "1.45 J/m²"}, "contact potential": {"bar": "missed, with an error in a change of 0.41 eV, against a bar of 0.30 and 0.82 for predicting no change", "least_change_taken_as_resolved": "0.45 eV"}}}, "warnings": ["r²SCAN makes chromium's moments several times too large, and its real order is a spin-density wave, so these values needn't be real chromium's.", "Chromium's calculated lattice constant is 2.3% over the measured one, so the strains aren't real chromium's.", "Nothing tests how far the two crystals would react in time, or whether this interface could be grown. Other faces, endings or oxygen contents can give very different values."], "caution": "Some of these results are doubtful; see the notes after them.", "substrate": {"formula": "Cr", "space_group": "Im-3m", "lattice_lengths_A": [2.951, 2.951, 2.951], "face": "(110)", "cells_in_the_ending": 1, "outer_planes_before_relaxing": "Cr₂, Cr₂ at 2.1 Å", "space_group_note": "The group is that without the spins. The cell was relaxed in a magnetic order of lower symmetry.", "bare_work_function_eV": 4.79}, "film": {"formula": "CoAl", "space_group": "Pm-3m", "lattice_lengths_A": [2.817, 2.817, 2.817], "face": "(110)", "cells_in_the_ending": 1, "outer_planes_before_relaxing": "CoAl, CoAl at 2.0 Å", "on_the_relaxed_bare_face": "each element's outermost atom lies at a depth of 0.0 Å for Al and 0.1 Å for Co", "note": "The lattice lengths are the unstrained crystal's, and the bare levels the strained film's.", "bare_work_function_eV": null}, "fit": "1 cell of CoAl(110) on 1 of Cr(110), with [001] along [001], in 12.3 Å² and 24 atoms; the film is strained by +4.8% and +4.8% in the plane and −1.8% along its normal", "values": {"work_of_separation_J_per_m2": 5.2, "shortest_distance_across_A": 2.53, "contact_potential_eV": null}, "standard_errors": {}, "definitions": {"work_of_separation_J_per_m2": "The energy to part the interface into two relaxed slabs, with the film still strained.", "shortest_distance_across_A": "The shortest distance between an atom of the substrate and one of the film.", "contact_potential_eV": "The film's work function less the substrate's, on the bare faces that join."}, "search": ["the learned potential PET-MAD, with D3's dispersion, relaxed 32 placings, and has a work of separation of 5.99 J/m² for this one", "Cr ends, before relaxing and in one cell of its face, in Cr₂, Cr₂ at 2.1 Å", "CoAl ends, before relaxing and in one cell of its face, in CoAl, CoAl at 2.0 Å", "the potential has no spin, and was given V in place of Cr", "in the search, magnetic Cr kept its bulk's structure throughout"], "other_endings": [], "bonding": "shortest distance across 2.53 Å (Co–Cr, the film's atom first); contacts within 1.17 times their covalent radii and 0.7 Å of both atoms' shortest: Co–Cr 32.5 per nm² at 2.53–2.98 Å, Al–Cr 32.5 per nm² at 2.60–2.94 Å", "magnetism": ["bulk Cr is antiferromagnetic, with 2.7 µB on Cr, which came lowest from 3 collinear starts in VASP's r²SCAN before it was relaxed, by 293 meV for each magnetic atom; longer and non-collinear orders weren't tried, and the real crystal's may differ", "in our DFT code, by Hirshfeld's partition and not in VASP's spheres, its magnetic atoms nearest the interface have 2.4 to 2.5 µB on Cr, against 3.0 µB on Cr at the bare face; inside the slab they have 2.4 µB on Cr", "Cr's cells are counted as magnetic ones, and its slab's moments needn't cancel", "in their lowest states, the joined cell has −0.4 µB, and its parts 0.0"], "moments_of_the_structures_atoms_bohr_magnetons": [3.06, -3.02, 2.45, -2.45, 2.42, -2.42, 2.4, -2.41, 2.31, -2.42, 2.38, -2.49, -1.4, 0.06, 0.79, 0.02, -0.74, -0.0, 0.75, 0.0, -0.78, -0.01, 1.14, -0.04], "structure": {"cell_A": [[2.951, 0.0, 0.0], [0.0, 4.173, 0.0], [0.0, 0.0, 35.84]], "symbols": "Cr Cr Cr Cr Cr Cr Cr Cr Cr Cr Cr Cr Co Al Co Al Co Al Co Al Co Al Co Al", "substrate_atoms": 12, "positions_from_the_learned_potential_A": [[0.0, 2.09, 6.78], [1.48, 0.0, 6.78], [0.0, 0.0, 8.86], [1.48, 2.09, 8.86], [0.0, 2.09, 10.95], [1.48, 0.0, 10.95], [0.0, 0.0, 13.04], [1.48, 2.09, 13.04], [0.0, 2.09, 15.12], [1.48, 0.0, 15.12], [0.0, 0.0, 17.21], [1.48, 2.09, 17.21], [1.48, 2.09, 28.95], [2.95, 0.0, 29.06], [1.47, 4.17, 27.05], [2.95, 2.08, 27.1], [1.48, 2.09, 25.13], [2.95, 4.17, 25.14], [1.48, 4.17, 23.18], [0.0, 2.09, 23.2], [1.48, 2.09, 21.27], [0.0, 0.0, 21.22], [1.48, 4.17, 19.25], [0.0, 2.09, 19.34]], "relaxed_positions_A": [[0.0, 2.09, 6.78], [1.48, 0.0, 6.78], [0.0, 0.0, 8.86], [1.48, 2.09, 8.86], [0.0, 2.09, 10.95], [1.48, 0.0, 10.95], [0.0, -0.0, 13.04], [1.48, 2.09, 13.03], [-0.0, 2.09, 15.12], [1.48, -0.0, 15.12], [0.0, -0.0, 17.22], [1.48, 2.09, 17.15], [1.48, 2.09, 28.96], [2.95, 0.0, 29.08], [1.47, 4.17, 27.07], [2.95, 2.08, 27.11], [1.48, 2.09, 25.15], [2.95, 4.17, 25.15], [1.48, 4.17, 23.2], [-0.0, 2.09, 23.2], [1.48, 2.09, 21.27], [-0.0, -0.0, 21.24], [1.48, 4.17, 19.27], [-0.0, 2.09, 19.29]], "largest_force_eV_per_A": 0.018}, "spins_of_the_non_magnet": ["from the spins that it had in the joined cell, CoAl's bare slab keeps up to 1.4 µB on Co, by Hirshfeld's partition, and 0.0 µB in all, and lies 0.80 J/m² below its state with no spin", "from that slab's spins, the joined cell gains next to nothing"], "notes_on_the_results": {"warnings": ["The atoms weren't relaxed again with those spins, and only a few collinear starts were tried. r²SCAN often favours magnetism too much, and the real crystal may have none.", "These values can't be compared with those of a calculation that gives CoAl no spin.", "The comparison with measurements was made on an earlier build than these single points, and wasn't repeated on theirs."], "why_null": "Values of bare_work_function_eV and contact_potential_eV that aren't known to be sound are left out."}, "run_times": ["structure search with the learned potential PET-MAD and D3 (24 atoms): 76 s on 16 vCPUs (AMD EPYC).", "r²SCAN+rVV10 relaxation of a slab in our DFT code, 3 runs (12 to 24 atoms): 17 to 152 s each on 16 vCPUs (Intel Xeon).", "r²SCAN+rVV10 single point of a slab in our DFT code, 3 runs (12 to 24 atoms): 9 to 142 s each on 16 vCPUs (AMD EPYC, Intel Xeon).", "r²SCAN+rVV10 single point of a slab in our DFT code (12 atoms): 38 s on 8 vCPUs (Intel Xeon).", "r²SCAN+rVV10 single point of a slab, with spin, in our DFT code, 6 runs (12 to 24 atoms): 26 to 221 s each on 8 vCPUs (AMD EPYC, Intel Xeon)."]}